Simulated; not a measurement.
{"formula": "LiV3O8", "space_group": "P2_1/m", "property": "effective masses", "method": {"name": "r²SCAN without spin–orbit coupling or phonons, as the bare bands' conductivity masses, averaged over each edge's carriers at 300 K", "program": "The DFT code and BoltzTraP2 26.3.1", "known_error": "We have no test on bands as narrow as its holes', whose masses depend strongly on the functional, and whose real carriers often hop as small polarons, while in our tests the electrons' masses of 12 semiconductors were 8% off HSE06's."}, "notes": ["A carrier's mass is the harmonic mean over directions.", "The distance to the next band is the least at one k-point, among the states within 0.1 eV of the edge.", "Values are capped at 50 mₑ. A heavier mass is only rough, and the interpolation's noise can make it far too light.", "Coordinates of k are in the reciprocal axes of the conventional cell.", "The remaining notes are on the crystal's structure and ground state.", "The gap in r²SCAN is typically 20 to 30% too narrow, by our tests."], "structure": {"cell": {"a": 6.687, "b": 3.547, "c": 11.736, "beta": 104.67}, "sites": [["Li", "2e", 0.1839, 0.25, 0.1818], ["V", "2e", 0.6964, 0.25, 0.0381], ["V", "2e", 0.7304, 0.25, 0.3069], ["V", "2e", 0.8691, 0.25, 0.5808], ["O", "2e", 0.0527, 0.25, 0.4286], ["O", "2e", 0.1809, 0.25, 0.6758], ["O", "2e", 0.3928, 0.25, 0.9589], ["O", "2e", 0.5043, 0.25, 0.22], ["O", "2e", 0.6695, 0.25, 0.4506], ["O", "2e", 0.7628, 0.25, 0.6884], ["O", "2e", 0.8224, 0.25, 0.938], ["O", "2e", 0.8738, 0.25, 0.1731]], "relaxed_in": "r²SCAN", "starting_structure": "a calculated one from the Materials Project"}, "values": {"electron_mass_mₑ": 2.6, "electron_masses_by_direction_mₑ": {"along b": 0.88, "at 23° from [101]": 41, "at 9° from [10−1]": "over 50"}, "electron_density_of_states_mass_mₑ": 5.2, "effective_density_of_conduction_states_at_300_K_per_cm3": 3e+20, "conduction_bottom_at": "zone-boundary point k = (0.5, 0, 0)", "distance_to_the_next_conduction_band_eV": 0.02, "hole_mass_mₑ": 4.7, "hole_masses_by_direction_mₑ": {"along b": 3.1, "at 27° from [101]": 5.2, "at 4° from [10−1]": 8.3}, "hole_density_of_states_mass_mₑ": 7.7, "effective_density_of_valence_states_at_300_K_per_cm3": 5.4e+20, "valence_top_at": "near k = (0.49, 0.45, −0.48)", "distance_to_the_next_valence_band_eV": 0.0}, "ground_state": {"method": "r²SCAN", "program": "dft", "energy_above_hull_meV_per_atom": 0, "magnetic_order": "none"}, "notes_on_the_results": {"notes": ["Electrons, whose edge lies at the zone-boundary point k = (0.5, 0, 0): 0.88 mₑ along b, 41.0 at 23° from [101] and 57 at 9° from [10−1], with a harmonic mean of 2.56. Their density-of-states mass, with all bands and valleys, is 5.19 mₑ. At the edge's own wavevector, the next band lies 0.12 eV higher. Among the states within 0.1 eV of the edge, that vertical distance falls to about 0.02 eV."]}, "run_times": {"this_property": ["r²SCAN single point with band energies, 5 runs (24 atoms, 40 k-points): from 10 s (bands at 64 k-points) to 23 s (bands at 296 k-points) on 16 vCPUs (AMD EPYC), summing to 90 s.", "r²SCAN single point with band energies (24 atoms, 40 k-points, bands at 1 k-point): 13 s on 4 vCPUs (AMD EPYC).", "BoltzTraP2, band interpolation and Boltzmann transport (24 atoms, 6 bands, 512 irreducible k-points): 6 s on 4 vCPUs (Intel Xeon).", "Together these used 25 vCPU-minutes."]}}